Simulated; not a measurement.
{"formula": "Zr2V2C3", "space_group": "C2/m", "property": "surface energy and work function", "of": {"face": "(3 1 -1)", "termination": "V, with Zr2C3 at 0.27 Å beneath it as cut"}, "method": {"name": "r²SCAN on a slab", "program": "dft", "known_error": "In our r²SCAN tests, work functions were 0.2 eV too low on average and up to 0.7 (37 faces of 16 crystals), and five elements' mean surface energies within 21% of measurement; compounds' are untested."}, "notes": ["The surface stress is rough: in our test on one face of a metal, it went from 0.8 to 1.9 N/m with the mesh and the thickness.", "The slab is bare and stoichiometric. A learned potential (PET-OMat) chose its cut and starting positions, from which r²SCAN relaxed it. A reconstruction may have been missed, and no other thickness was tried."], "structure": {"cell": {"a": 10.905, "b": 3.175, "c": 5.309, "beta": 108.89}, "sites": [["Zr", "4i", 0.3882, 0, 0.162], ["V", "4i", 0.1519, 0, 0.3388], ["C", "2a", 0, 0, 0], ["C", "4i", 0.2476, 0, 0.7356]], "relaxed_in": "r²SCAN", "starting_structure": "a calculated one, made by putting other elements into a structure from the Materials Project or the Crystallography Open Database and relaxing it with the learned potential PET-OMat", "slab": {"atoms": 35, "thickness_A": 11.6, "surface_cell": {"a": 6.19, "b": 6.46, "gamma": 69.8}}}, "values": {"surface_energy_J_per_m2": 2.03, "work_function_eV": 3.84, "tensile_surface_stress_averaged_over_directions_N_per_m": 2.2, "outer_atoms_move_out_from_slab_middle_A": {"V": -0.25}}, "ground_state": {"method": "r²SCAN", "program": "dft", "energy_above_hull_meV_per_atom": 4, "magnetic_order": "none"}, "notes_on_the_results": {"notes": ["The cut breaks 21.3 Zr–V (3.00 to 3.24 Å), 10.7 Zr–C (2.33 to 2.35 Å), 10.7 Zr–Zr (3.18 to 3.41 Å), 8.0 V–V (2.77 to 3.18 Å) and 5.3 V–C (2.04 Å) bonds per nm², for the two new faces together."]}, "run_times": {"this_property": ["The learned potential PET-OMat, first guess at the structure, which DFT may not use (7 atoms): 13 s on 4 vCPUs (AMD EPYC).", "The learned potential PET-OMat, screening and relaxations of candidate slabs, 3 runs (at most 112 atoms): from 32 s (1 face) to 3.5 min (15 faces) on 16 vCPUs, summing to 4.8 min.", "r²SCAN relaxation in a fixed cell, 4 runs (cell with vacuum): from 27 s (21 atoms, 84 k-points, 5 steps) to 47 s (42 atoms, 42 k-points, 5 steps) on 16 vCPUs (AMD EPYC), summing to 2.5 min.", "r²SCAN single point, 3 runs: from 42 s (7 atoms, 2,340 k-points) to 4.8 min (35 atoms, 81 k-points, cell with vacuum) on 4 vCPUs, summing to 6.3 min.", "r²SCAN single point, 5 runs: from 28 s (21 atoms, 198 k-points, cell with vacuum) to 71 s (42 atoms, 99 k-points, cell with vacuum) on 16 vCPUs (AMD EPYC), summing to 3.3 min.", "Together these used 3.3 vCPU-hours.", "These runs were for 4 cuts of its faces together."]}}